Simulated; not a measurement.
{"formula": "MgCd4Se5", "space_group": "I-4", "property": "point defect", "of": {"defect": "interstitial Se"}, "method": {"name": "HSE06 supercell at one k-point, with the atoms held where r²SCAN+rVV10 left them after a search in PBEsol, and corrected for its size", "program": "VASP 6.6.1, with our DFT code for the band gap and the permittivities, and pydefect 0.10.1 for the correction"}, "notes": ["Charges from +2 to −2 were calculated, in a supercell of 50 atoms whose images lie 9.6 Å apart. There, at one mean-value k-point, away from Γ, VASP relaxed 16 defect structures with PBEsol, and then, with r²SCAN+rVV10, the best at each charge that the defect held. A relaxation stops, often at its first step in the second functional, once it is predicted to gain under 4 meV more in the first or 8 meV in the second, and that gain is counted. One that runs out of steps may have up to 50 meV left. The size correction (after Kumagai and Oba) uses a static permittivity of 9.0.", "Each charge's spin was chosen at a k-point that splits degenerate levels, and in PBEsol unless another came close there, so a higher one may be the true one. Only its likeliest places were calculated, so a lower one may have been missed. Only the nearest neighbours are listed, so longer bonds may be left out.", "The remaining notes are on the crystal's structure and ground state.", "The gap in r²SCAN+rVV10 is typically 20 to 30% too narrow, by our tests."], "caution": "Some of these results are doubtful; see the notes after them.", "structure": {"cell": {"a": 9.589, "c": 6.065}, "sites": [["Mg", "2a", 0, 0, 0], ["Cd", "8g", 0.1003, 0.2984, 0.5008], ["Se", "2c", 0, 0.5, 0.25], ["Se", "8g", 0.0973, 0.8044, 0.757]], "relaxed_in": "r²SCAN+rVV10", "starting_structure": "a calculated one, made by putting other elements into a structure from the Materials Project or the Crystallography Open Database and relaxing it with the learned potential PET-OMat"}, "values": {"host_band_gap_eV": 1.94, "stable_charges": [2, 1, 0], "transition_levels": [{"charges": "+2/+1", "above_valence_band_eV": 0.12, "below_conduction_band_eV": 1.82}, {"charges": "+1/0", "above_valence_band_eV": 0.34, "below_conduction_band_eV": 1.6}]}, "ground_state": {"method": "r²SCAN+rVV10", "program": "our DFT code", "energy_above_hull_meV_per_atom": 6, "magnetic_order": "none"}, "notes_on_the_results": {"notes": ["VASP then ran HSE06 on three of the defect's structures and on the perfect cell, with the atoms held. Those are the states that were stable in r²SCAN or might become so, and the hybrid hasn't tested any other charge. The valence-band top is the perfect cell's highest level, moved by r²SCAN's step from its k-point to the true top, and the gap of 1.9 eV is HSE06's by our DFT code.", "As the Fermi level rises through the gap, the defect's charge goes from +2 to +1, then 0. (+2/+1) lies 0.12 eV above the valence-band top and 1.82 eV below the conduction-band bottom. (+1/0) lies 0.34 eV above the valence-band top and 1.60 eV below the conduction-band bottom. No negative state was found to be stable in the gap.", "Counting from the valence-band top, the study from r²SCAN+rVV10's energies, in the same gap, has (+2/+1) at 0.06 eV; (+1/0) at 0.35 eV.", "At a charge of 0, it has 1 Se at 2.41 Å, 2 Cd at 2.62 to 2.77 Å and 1 Mg at 2.67 Å, and one Se atom has moved 1.4 Å away from it. At a charge of +1, with one unpaired electron and 76% of the atoms' spin on two Se, it has 1 Se at 2.33 Å, 1 Cd at 2.69 Å and 1 Mg at 2.79 Å, and one Se atom has moved 1.3 Å away from it. At a charge of +2, it has 3 Se at 2.52 to 2.61 Å, 1 Mg at 2.88 Å and 2 Cd at 2.94 Å.", "That near the valence-band top, and at so high a charge, (+2/+1) may not lie in the gap at all, given the error of the correction for the cell's size.", "The charge +1 is stable by only 0.11 eV, which is within this method's error, so it may not be stable at all."], "on_the_method": {"known_error": "This sort of defect wasn't checked systematically, but donors' levels deeper than 0.1 eV were 0.3 eV from measured ones on average, and anion vacancies' 0.5 eV."}}, "run_times": {"this_property": ["Our DFT code, r²SCAN single point, 2 runs (10 atoms): 7 s (32 k-points) and 14 s (160 k-points) on 4 vCPUs (AMD EPYC).", "Our DFT code, r²SCAN single point with band energies, 2 runs (10 atoms, 32 k-points): 7 s (bands at 3 k-points) and 23 s (bands at 45 k-points) on 4 vCPUs (AMD EPYC).", "Our DFT code, HSE06 single point (10 atoms, 45 k-points): 44 s on 16 vCPUs (Intel Xeon).", "Our DFT code, r²SCAN single point with band energies (10 atoms, 81 k-points, bands at 4 k-points): 11 s on 4 vCPUs (AMD EPYC).", "Our DFT code, r²SCAN DFPT Γ-point phonons, permittivity and Born charges with their ground state (10 atoms, 48 k-points, 192-point k-mesh for the density and further k-points of its own for the field's response): 6.6 min on 4 vCPUs (Intel Xeon Platinum 8488C).", "pydefect, finite-size charge corrections, 17 runs: 2 to 3 s each on 4 vCPUs, summing to 36 s.", "Its runs, timed or not, include those on the perfect crystal, and the semilocal search for the defect's structures."]}}